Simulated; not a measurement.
{"formula": "LiHSO4", "space_group": "P2_1/c", "property": "electric field gradients and quadrupole couplings", "method": {"name": "r²SCAN+rVV10", "program": "dft", "known_error": "In our tests on 74 crystals, 83 quadrupole couplings of various elements lay typically 10% from the measured ones, and within 25% four times in five, though small ones can be far off."}, "notes": ["The gradients are for atoms at rest. Vzz is the tensor's principal value of largest size. A coupling is the size of eQVzz/h, for the isotope's tabulated quadrupole moment Q (Stone, IAEA, INDC(NDS)-0833, 2021). A site's number counts its element's sites in the structure's order.", "Our tests had no ²H. Where water or a CH₃, NH₃ or NH₄ group turns, a measured coupling is an average, and can be far smaller.", "The remaining notes are on the crystal's structure and ground state.", "The gap in r²SCAN+rVV10 is typically 20 to 30% too narrow, by our tests."], "caution": "Some of these results are doubtful; see the notes after them.", "values": {"sites": {"Li": {"Vzz_1e21_V_per_m2": 0.054, "asymmetry": 0.73, "Vzz_axis": "at 73° to its shortest bond (to O)", "isotope": "7Li", "quadrupole_coupling_size_MHz": 0.052, "highest_NQR_line_MHz": 0.028}, "H": {"Vzz_1e21_V_per_m2": 2.63, "asymmetry": 0.16, "isotope": "2H", "quadrupole_coupling_size_MHz": 0.182, "highest_NQR_line_MHz": 0.143}, "S": {"Vzz_1e21_V_per_m2": 3.66, "asymmetry": 0.36, "isotope": "33S", "quadrupole_coupling_size_MHz": 6.13, "highest_NQR_line_MHz": 3.13}, "O1": {"Vzz_1e21_V_per_m2": 13.5, "asymmetry": 0.1, "isotope": "17O", "quadrupole_coupling_size_MHz": 8.33, "highest_NQR_line_MHz": 2.49}, "O2": {"Vzz_1e21_V_per_m2": 13.0, "asymmetry": 0.13, "isotope": "17O", "quadrupole_coupling_size_MHz": 8.06, "highest_NQR_line_MHz": 2.41}, "O3": {"Vzz_1e21_V_per_m2": 13.6, "asymmetry": 0.17, "isotope": "17O", "quadrupole_coupling_size_MHz": 8.41, "highest_NQR_line_MHz": 2.51}, "O4": {"Vzz_1e21_V_per_m2": 14.9, "asymmetry": 0.91, "isotope": "17O", "quadrupole_coupling_size_MHz": 9.2, "highest_NQR_line_MHz": 2.47}}}, "structure": {"cell": {"a": 4.928, "b": 7.199, "c": 8.564, "beta": 92.77}, "sites": [["Li", "4e", 0.0128, 0.1978, 0.0047], ["H", "4e", 0.3426, 0.6165, 0.2684], ["S", "4e", 0.2901, 0.5164, 0.7887], ["O", "4e", 0.1793, 0.5083, 0.6265], ["O", "4e", 0.1937, 0.1336, 0.3825], ["O", "4e", 0.2506, 0.7001, 0.8582], ["O", "4e", 0.3955, 0.0024, 0.7165]], "relaxed_in": "r²SCAN+rVV10", "starting_structure": "a calculated one from the Materials Project"}, "ground_state": {"method": "r²SCAN+rVV10", "program": "dft", "energy_above_hull_meV_per_atom": 0, "magnetic_order": "none"}, "notes_on_the_results": {"notes": ["Where the asymmetry is near 1, Vzz's sign and axis say little."]}, "run_times": {"this_property": ["r²SCAN+rVV10 single point with electric field gradients (28 atoms, 144 k-points): 11 s on 16 vCPUs (AMD EPYC)."]}}